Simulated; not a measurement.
{"formula": "GaGeBr", "space_group": "Cmcm", "property": "spin–orbit splittings at the band edges", "method": {"name": "r²SCAN with spin–orbit coupling", "program": "dft", "known_error": "In our tests on 11 semiconductors with no atom heavier than tellurium, r²SCAN's split-off energies were typically 5% under the measured ones (in Carrier and Wei, arXiv:cond-mat/0403409), while its gaps are usually too narrow, and its spin splittings have had only one test against measurement (Sakano et al., arXiv:1205.3005)."}, "notes": ["The bands, and so the gap, were made self-consistent with spin–orbit coupling, with no atom moved.", "The crystal has an inversion, which with time reversal keeps every level twofold, so no band's spins are split.", "Coordinates of k are in the reciprocal axes of the conventional cell."], "caution": "The crystal's structure or ground state is in some doubt; see the notes after the results.", "structure": {"cell": {"a": 4.248, "b": 19.35, "c": 3.869}, "sites": [["Ga", "4c", 0, 0.099, 0.25], ["Ge", "4c", 0, 0.5383, 0.25], ["Br", "4c", 0, 0.8162, 0.25]], "relaxed_in": "r²SCAN+rVV10", "starting_structure": "a calculated one from the Alexandria database"}, "values": {"r²SCAN_gap_without_the_coupling_eV": 0.55, "r²SCAN_gap_with_the_coupling_eV": 0.55, "valence_top_at": "zone-boundary point k = (0, 1, 0)", "conduction_bottom_at": "zone-boundary point k = (0, 1, 0)", "valence_spin_splitting_meV": 0, "valence_spin_splitting_coefficient_α_eV_Å": 0, "conduction_spin_splitting_meV": 0, "conduction_spin_splitting_coefficient_α_eV_Å": 0}, "ground_state": {"method": "r²SCAN+rVV10", "program": "dft", "energy_above_hull_meV_per_atom": 0, "magnetic_order": "none"}, "notes_on_the_results": {"notes": ["Without the coupling, neither edge is a threefold level that lies clear of the other bands, so no split-off energy is given.", "The remaining notes are on the crystal's structure and ground state.", "At its size, the gap in r²SCAN+rVV10 is typically 20 to 40% too narrow, by our tests, and can be under half the real one."]}, "run_times": {"this_property": ["r²SCAN single point, 2 runs (6 atoms): 5 s (60 k-points) and 7 s (270 k-points) on 4 vCPUs (AMD EPYC).", "r²SCAN single point with band energies, 2 runs (6 atoms, 128 k-points): 6 s (bands at 4 k-points) and 13 s (bands at 151 k-points) on 4 vCPUs (AMD EPYC).", "r²SCAN+SOC single point with band energies (6 atoms, 100 k-points, with a search for the band edges over many further k-points): 16 s on 16 vCPUs (Intel Xeon).", "Together these used 6.3 vCPU-minutes."]}}